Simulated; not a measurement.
{"formula": "Mg2Pt2Sn", "space_group": "Immm", "property": "electric field gradients and quadrupole couplings", "method": {"name": "r²SCAN", "program": "dft", "known_error": "These runs use's own PAW data, which differ from the ground state's."}, "notes": ["The gradients are for atoms at rest. Vzz is the tensor's principal value of largest size. A coupling is the size of eQVzz/h, for the isotope's tabulated quadrupole moment Q (Stone, IAEA, INDC(NDS)-0833, 2021).", "Spin–orbit coupling is left out, which can move the gradients at and beside Pt and Sn. In our tests it moved some heavy elements' by next to nothing, and Bi's in Bi₂Se₃ by over half.", "We haven't compared a gradient at Pt with measurement, so the known error doesn't cover it."], "caution": "Some of these results are doubtful; see the notes after them.", "structure": {"cell": {"a": 4.367, "b": 5.573, "c": 7.695}, "sites": [["Mg", "4i", 0, 0, 0.3079], ["Pt", "4g", 0, 0.2653, 0], ["Sn", "2b", 0, 0.5, 0.5]], "relaxed_in": "r²SCAN", "starting_structure": "a guess, made by putting other elements into a known structure and scaling its cell"}, "values": {"sites": {"Mg": {"Vzz_1e21_V_per_m2": -0.92, "asymmetry": 0.74, "isotope": "25Mg", "quadrupole_coupling_size_MHz": 4.43, "highest_NQR_line_MHz": 1.22}, "Pt": {"Vzz_1e21_V_per_m2": -21.9, "asymmetry": 0.96, "Vzz_axis": "along b (towards a neighbouring Pt)"}, "Sn": {"Vzz_1e21_V_per_m2": 30.1, "asymmetry": 0.55}}}, "ground_state": {"method": "r²SCAN", "program": "dft", "energy_above_hull_meV_per_atom": 114, "magnetic_order": "none"}, "notes_on_the_results": {"notes": ["By Löwdin's projections in the DFT code, Pt's d orbitals hold 9.27 electrons, and dxy + dx²−y² − (dxz + dyz)/2 − dz² is +0.13, with z along the axis of Vzz. These counts move charge from anions to cations, so they compare only between sites with like neighbours, and to about 0.03 electron. A positive imbalance makes Vzz more positive, but uneven p orbitals, which aren't counted, often outweigh it.", "The gradient at Pt is what is left of large parts that cancel.", "At Mg and Sn, a coarser mesh of k-points may change the gradient by up to a quarter, or by 0.04 × 10²¹ V/m² where it is small.", "Where the asymmetry is near 1, Vzz's sign and axis say little.", "The remaining notes are on the crystal's structure and ground state.", "Another structure of this formula, one from our own calculations in space group P3m1, lies 91 meV per atom below the crystal."]}, "run_times": {"this_property": ["r²SCAN single point with electric field gradients (5 atoms, 4,320 k-points): 69 s on 4 vCPUs (Intel Xeon).", "r²SCAN single point with electric field gradients on a coarser k-mesh as a check (5 atoms, 2,025 k-points): 84 s on 4 vCPUs (Intel Xeon).", "r²SCAN single point (5 atoms, 1,152 k-points): 15 s on 4 vCPUs (AMD EPYC).", "Together these used 11 vCPU-minutes."]}}